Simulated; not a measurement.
{"formula": "WMoSe3S", "space_group": "P-6m2", "property": "Seebeck coefficient against doping and temperature", "of": {"carriers": "electrons"}, "method": {"name": "Boltzmann equation at a constant relaxation time, on r²SCAN's bands with spin–orbit coupling and without rVV10", "program": "The DFT code and BoltzTraP2 26.3.1", "known_error": "In our tests on 18 doped crystals with gaps under 1 eV in r²SCAN, it missed 76 measured coefficients by 24 μV/K in the median, and nine in ten by under 100. Our checks add no k-points between the lines that a note describes, so a value can occasionally be off by several times what they show, above all where many bands cross near an edge, as in a supercell."}, "notes": ["The undoped values hang on the gap, and the coefficient above all on the assumption that electrons and holes have the same relaxation time. At 300 K they hold only for a perfect crystal, since a real one's defects can outnumber so few carriers.", "Each mass is that of one parabolic band with as many electrons and the same conductivity or Seebeck coefficient. Those are of the electrons alone, and count the undoped crystal's own among them.", "While one sign of carrier conducts, the coefficient depends on how the relaxation time changes with energy, and not on its length. The second set of values has scattering in proportion to the density of states, which in doped crystals missed measurements by more, nearly always falling short, and sometimes had the wrong sign.", "Doping only moves the Fermi level in the static crystal's bands, which is crude at 10²¹ per cm³. Phonon drag and polarons are left out, and whether the crystal can be so doped or so heated isn't calculated."], "caution": "Some of these results are doubtful; see the notes after them.", "values": {"net_doping_per_cm3": [1e+18, 1e+19, 1e+20, 1e+21], "seebeck_coefficient_microvolt_per_K": {"300 K": [-441, -244, -65, -37], "600 K": [-479, -307, -118, -68], "900 K": [-202, -328, -168, -93]}, "seebeck_coefficient_with_scattering_by_density_of_states_microvolt_per_K": {"300 K": [-425, -230, -57, 8], "600 K": [-472, -290, -97, 35], "900 K": [-302, -308, -123, 37]}, "seebeck_coefficient_by_axis_microvolt_per_K": {"a": {"300 K": [-441, -244, -65, -35], "600 K": [-479, -307, -118, -63], "900 K": [-208, -327, -166, -86]}, "c": {"300 K": [null, null, null, null], "600 K": [null, null, null, null], "900 K": [null, null, null, null]}}, "conductivity_over_relaxation_time_1e18_per_ohm_m_s": {"300 K": [0.061, 0.61, 5.7, 35], "600 K": [0.061, 0.58, 5.5, 34], "900 K": [0.2, 0.57, 5.0, 31]}, "conductivity_over_relaxation_time_by_axis_1e18_per_ohm_m_s": {"a": {"300 K": [0.092, 0.92, 8.6, 50], "600 K": [0.092, 0.87, 8.2, 48], "900 K": [0.3, 0.86, 7.5, 44]}, "c": {"300 K": [null, null, null, null], "600 K": [null, null, null, null], "900 K": [null, null, null, null]}}, "undoped_seebeck_coefficient_microvolt_per_K": {"300 K": -226, "600 K": -164, "900 K": -123}, "undoped_seebeck_coefficient_with_scattering_by_density_of_states_microvolt_per_K": {"300 K": -300, "600 K": -315, "900 K": -263}, "undoped_seebeck_coefficient_by_axis_microvolt_per_K": {"a": {"300 K": -237, "600 K": -174, "900 K": -131}, "c": {"300 K": 1267, "600 K": 717, "900 K": null}}, "undoped_conductivity_over_relaxation_time_1e18_per_ohm_m_s": {"300 K": 2.5e-05, "600 K": 0.017, "900 K": 0.18}, "undoped_conductivity_over_relaxation_time_by_axis_1e18_per_ohm_m_s": {"a": {"300 K": 3.7e-05, "600 K": 0.025, "900 K": 0.27}, "c": {"300 K": 5.3e-07, "600 K": 0.00057, "900 K": null}}, "undoped_carriers_of_each_sign_per_cm3": {"300 K": 250000000000000.0, "600 K": 1.8e+17, "900 K": 2.2e+18}, "fermi_level_above_the_conduction_band_bottom_eV": {"300 K": [-0.08, -0.01, 0.11, 0.48], "600 K": [-0.19, -0.07, 0.1, 0.46], "900 K": [-0.25, -0.15, 0.07, 0.43]}, "conductivity_mass_in_electron_masses": {"300 K": [0.46, 0.46, 0.49, 0.81], "600 K": [0.48, 0.48, 0.52, 0.84], "900 K": [0.52, 0.52, 0.56, 0.9]}, "seebeck_mass_in_electron_masses": {"300 K": [0.67, 0.65, 0.48, 1.2], "600 K": [0.55, 0.54, 0.47, 1.2], "900 K": [0.53, 0.52, 0.52, 1.1]}, "highest_power_factor_over_relaxation_time_1e10_W_per_m_K2_s": {"300 K": 4.8, "600 K": 16, "900 K": 27}, "doping_at_that_power_factor_per_cm3": {"300 K": 1e+21, "600 K": 1e+21, "900 K": 1e+21}, "seebeck_coefficient_at_that_power_factor_microvolt_per_K": {"300 K": -37, "600 K": -68, "900 K": -93}, "with_a_coefficient_of_at_least_100_microvolt_per_K": {"highest_power_factor_over_relaxation_time_1e10_W_per_m_K2_s": {"300 K": 4.2, "600 K": 8.3, "900 K": null}, "doping_at_that_power_factor_per_cm3": {"300 K": 3e+19, "600 K": 5e+19, "900 K": null}, "seebeck_coefficient_at_that_power_factor_microvolt_per_K": {"300 K": -167, "600 K": -168, "900 K": null}}, "gap_of_these_bands_eV": 0.58}, "structure": {"cell": {"a": 3.267, "c": 25.942}, "sites": [["W", "1a", 0, 0, 0], ["W", "1b", 0, 0, 0.5], ["Mo", "2h", "1/3", "2/3", 0.2458], ["Se", "2g", 0, 0, 0.1814], ["Se", "2g", 0, 0, 0.3102], ["Se", "2h", "1/3", "2/3", 0.4353], ["S", "2h", "1/3", "2/3", 0.059]], "relaxed_in": "r²SCAN+rVV10", "starting_structure": "a calculated one from the Alexandria database"}, "ground_state": {"method": "r²SCAN+rVV10", "program": "dft", "energy_above_hull_meV_per_atom": 11, "magnetic_order": "none"}, "notes_on_the_results": {"notes": ["The undoped crystal's own electrons and holes change the coefficient by 10 μV/K or more up to 10¹⁸ per cm³ at 600 K and up to 10¹⁹ at 900 K, and the second set's often at heavier doping and lower temperature too. Those values hang on the gap, and on giving electrons and holes the same relaxation time. r²SCAN usually makes a gap too narrow. HSE06 gives these bands a gap of 0.79 eV.", "The bands have a gap of 0.58 eV, against a gap of 0.68 eV without spin–orbit coupling.", "The sums count the calculated bands' states within 1.2 eV of the band edges, with BoltzTraP2's limit on the Fermi function's argument (fd._FD_XMAX) set to 60. For the second set, our script finds the mean squared velocity at each energy in bins of 0.005 meV, on up to eight randomly shifted k-meshes.", "BoltzTraP2 interpolated the bands from 177 k-points that symmetry leaves distinct, and misses further points near the edges by about 1 meV. The crystal's lattice planes lie up to 25.9 Å apart, so each k-point near a band edge was put on a line of 16 across the zone, at right angles to those planes. As a check, the sums were repeated with lines of half as many, and with a Fourier series that is smoother from one line to the next, each time with other random shifts. That changes the given tables of Seebeck coefficients and conductivities by 5% or less, with a coefficient's size taken as at least 86 μV/K and at most 500. Any that it changes by over 5%, or doesn't give, is null, as is an axis's coefficient wherever its conductivity is. So is any mass or power factor that rests on one, or itself changes by over 10%, or whose best doping isn't settled.", "The values without an axis are for grains of all orientations side by side. It can conduct under 5% as well along c as it does at best, so the coefficient there is of little use, and a few carriers of the other sign can set it.", "The highest power factor is sought among the dopings of 10¹⁷ to 10²¹ per cm³ that give the coefficient the carriers' own sign, and leave the Fermi level within 0.5 eV of the gap. At 300, 600 and 900 K it is still rising at one of those limits. At 300, 600 and 900 K its coefficient is under 100 μV/K in size, so the carriers' own conduction of heat would leave a poor thermoelectric.", "The remaining notes are on the crystal's structure and ground state.", "The crystal's relaxation began in space group P3m1 with 12 atoms in the primitive cell, and ended within 0.03 Å of the higher symmetry of space group P-6m2.", "At its size, the gap in r²SCAN+rVV10 is typically 20 to 40% too narrow, by our tests, and can be under half the real one."]}, "run_times": {"this_property": ["r²SCAN single point, 2 runs (12 atoms): 10 s (49 k-points) and 26 s (288 k-points) on 4 vCPUs (AMD EPYC).", "r²SCAN single point with band energies (12 atoms, 200 k-points, bands at 79 k-points): 20 s on 16 vCPUs (AMD EPYC).", "r²SCAN single point with band energies (12 atoms, 200 k-points, bands at 25 k-points): 37 s on 4 vCPUs (AMD EPYC).", "r²SCAN+SOC single point with band energies, 3 runs (12 atoms, 162 k-points): from 30 s (bands at 38 k-points) to 34 s (bands at 7 k-points) on 16 vCPUs, summing to 96 s.", "r²SCAN+SOC single point with band energies (12 atoms, 162 k-points, bands at 130 k-points): 3.3 min on 16 vCPUs (Intel Xeon).", "BoltzTraP2, band interpolation and Boltzmann transport, 3 runs (12 atoms, 20 bands): from 18 s (101 irreducible k-points) to 61 s (177 irreducible k-points) on 4 vCPUs (AMD EPYC), summing to 2.0 min.", "Together these used 97 vCPU-minutes."]}}